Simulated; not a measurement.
{"formula": "Sc5Rh2In4", "space_group": "Pbam", "property": "pair of antisites", "of": {"defect": "In and Rh on each other's sites", "charge": 0}, "method": {"name": "r²SCAN supercell, relaxed in a fixed cell", "program": "dft", "known_error": "It wasn't checked against measurement; in our tests larger cells changed it by up to 0.52 eV, and may change it by more where the two atoms aren't neighbours or leave their sites."}, "notes": ["Two nearby atoms of unlike elements, from among In, Rh and Sc, were exchanged in a supercell of 88 atoms that repeats every 10.2 Å, and all atoms were relaxed in the fixed cell.", "An element's sites are numbered in the order in which the structure lists them."], "structure": {"cell": {"a": 7.665, "b": 17.56, "c": 3.345}, "sites": [["Sc", "2a", 0, 0, 0], ["Sc", "4g", 0.1241, 0.4138, 0], ["Sc", "4g", 0.2436, 0.7212, 0], ["Rh", "4h", 0.0381, 0.306, 0.5], ["In", "4h", 0.0678, 0.8504, 0.5], ["In", "4h", 0.2033, 0.5672, 0.5]], "relaxed_in": "r²SCAN", "starting_structure": "a calculated one from the Materials Project"}, "values": {"energy_to_exchange_two_nearby_atoms_eV": 1.33}, "ground_state": {"method": "r²SCAN", "program": "dft", "energy_above_hull_meV_per_atom": 0, "magnetic_order": "none"}, "notes_on_the_results": {"notes": ["The cheapest pair that stays exchanged is In2–Rh (2.89 Å), whose exchange takes 1.33 eV.", "The mean distance to the atoms that were nearest to each site goes from 3.11 to 3.04 Å with Rh on In2's site (8 Sc and 2 In, which end at 2.77 to 3.23 Å) and from 2.76 to 2.91 Å with In on Rh's site (6 Sc, 1 In and 1 Rh, which end at 2.82 to 2.99 Å).", "The final run's finer k-points raised the swap's energy by 0.14 eV, which is included. A learned potential (PET-OMat) gave DFT its first guesses, and found no other low minimum by pushing the atoms around this pair, leaving aside any in which it goes back. Also relaxed: In1–Rh (2.86 Å), 0.03 eV higher; In1–Sc1 (3.16 Å), 0.30 eV higher; In1–Rh (3.12 Å), 0.36 eV higher; In1–Sc2 (3.10 Å), 0.56 eV higher; In2–Sc1 (3.06 Å), 0.61 eV higher; In1–Sc3 (3.12 Å), 0.74 eV higher; In1–Sc3 (3.25 Å), 0.76 eV higher; In2–Sc2 (3.23 Å), 0.94 eV higher; In2–Sc2 (3.03 Å), 0.94 eV higher; Rh–Sc2 (2.61 Å), 1.00 eV higher; In2–Sc3 (3.19 Å), 1.13 eV higher; Rh–Sc3 (5.48 Å) from its first guess, 3.83 eV higher; and 3 more. Part of that comparison is only on the relaxation's coarser k-points. Rh–Sc3 (2.80 Å) and Rh–Sc3 (2.77 Å) don't count, since on relaxing one of the two atoms goes back to its own site. Further pairs were relaxed only with that potential, which puts Rh–Sc1 (5.19 Å), Rh–Sc1 (5.64 Å) and Rh–Sc1 (5.60 Å) higher, though it can misrank them."]}, "run_times": {"this_property": ["The learned potential PET-OMat, relaxations of a supercell with an antisite pair, 2 runs (88 atoms): 37 s (3 defect positions) and 66 s (17 defect positions) on 16 vCPUs (AMD EPYC).", "r²SCAN relaxation in a fixed cell, 23 runs (88 atoms, 8 k-points): from 70 s (4 steps) to 11 min (spin-polarised, 4 steps) on 16 vCPUs (AMD EPYC), summing to 70 min.", "r²SCAN single point, 38 runs (88 atoms): from 3.1 min to 27 min (both of those: 8 k-points, spin-polarised) on 16 vCPUs (AMD EPYC), summing to 3.7 h.", "r²SCAN single point, 2 runs (22 atoms): 15 s (32 k-points) and 96 s (384 k-points) on 4 vCPUs (AMD EPYC).", "r²SCAN single point, 3 runs (88 atoms, 96 k-points, spin-polarised): 21 to 27 min each on 32 vCPUs, summing to 70 min.", "Together these used 115 vCPU-hours.", "Its runs, timed or not, include those on the perfect crystal."]}}